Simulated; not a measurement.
{"property": "core-level binding energies and their shifts (XPS)", "surface": "bare CoSi₂(111), ending in a Si–Co–Si trilayer", "species": "MoF6 (molybdenum hexafluoride), after a reaction on the surface. It is split into F4Mo (bonded to the surface's Co and Si) and 2 × F (bonded to the surface's Si). Within the adsorbate 2 Mo–F bonds opened. Within the slab 1 Co–Si bond opened.", "structure_from": "r²SCAN+rVV10 in our DFT code relaxed it, after a search with a learned potential. That search was for the whole adsorbate and met this product on the way, so other products may lie lower, and the barrier to it wasn't calculated. In that functional it lies at -3.44 eV from the clean slab and the free adsorbate.", "series": ["Core levels of the products of the adsorption of compounds of Mo on bare CoSi₂(111), ending in a Si–Co–Si trilayer, changing the ligands", "Core levels of the products of the adsorption of the compounds MF6 on bare CoSi₂(111), ending in a Si–Co–Si trilayer, changing the central atom M", "Core levels of the products of the adsorption of MoF6 on bare silicides and aluminides, changing the compound"], "slab": "The slab was cut from the bulk crystal, with 3 Si–Co–Si trilayers. The lowest is held at the bulk's places. Here its cell has 54 Si, 27 Co, Mo and 6 F in all, on 1.10 nm², which makes 0.91 of the added species per nm².", "definition": "A binding energy is the energy that takes one electron out of that atom's core shell, with the other electrons relaxed and the nuclei held, as in the main line of an X-ray photoelectron spectrum (XPS). It counts from the Fermi level. For a shift from a gas, the clean face's work function is added. A shift is this line less the other, so that a positive one is a higher binding energy. Its initial-state part is the change in the depth of the shell's Kohn–Sham level without a hole, and its final-state part is the rest, which is negative where the hole is better screened. Satellites, multiplets and vibrations are left out.", "method": "Plane-wave PAW DFT in VASP 6.6.1, in r²SCAN, RPBE and PBEsol, all on that one structure, with a cutoff of 450 eV, real-space projectors, Gaussian smearing of 0.15 eV, a shifted 3×3 mesh, and the Coulomb kernel cut off across the vacuum. The PAW files are Si_GW, Co, Mo_sv and F. Each energy is the difference of two self-consistent total energies, with and without the hole (ΔSCF). The hole is spherical and has no spin, and the rest of the core is frozen. The runs have no spin. The electron goes to the Fermi level. Our own classical correction, for a charge and its mirror image with the calculated dipole, takes out the repulsion of the hole's periodic images. Charges are Bader's, from critic2, and count the hole's own. They're only a rough guide to a shift, since a hole makes its atom's basin swell, and the border between two atoms of one element moves easily. So a species' gain of Bader electrons overstates what the hole draws from the slab, most of all where its atom is bonded to the surface. A bond here is a distance within about 0.4 Å of the sum of two covalent radii.", "scale": "The calculation gives only differences, so each functional is made to match one measured line of each element, which no shift depends on: Mo 3d5/2 at 227.9 eV from the Fermi level in molybdenum (as given by the X-Ray Data Booklet); F 1s at 694.31 eV in HF gas (as given by Beach, 1985); Si 2p3/2 at 107.1 eV in SiH4 gas (our estimate from the 107.3 eV that Ozaki et al., 2016 give for Si 2p, which we take for the doublet's centre); Co 2p3/2 at 778.06 eV from the Fermi level in CoTe₂ (as given by Shelke et al., 2025).", "known_errors": "Our lab check was on faces of metals, clean and with atoms or small molecules. r²SCAN missed 19 measured shifts of the substrate's own top atoms by 0.07 eV on average, or 20% of their mean size (RPBE by 0.06 eV and PBEsol by 0.06 eV), and by 0.1 at most, and had the right sign in 15 of the 15 of 0.2 eV or more. It missed 34 binding energies by 0.20 eV on average, or 0.05% (RPBE by 0.26 eV and PBEsol by 0.27 eV), and by 0.7 at most. In a change of those from one species or surface to another it missed by 0.29 eV, or 23% of the changes' mean size. That met our own marks. It had no case like this one, with such a species on this sort of substrate, so these values' errors may be larger. A transition metal's own line in a compound is less sure: r²SCAN missed 6 measured shifts of Ti, Cr, Fe and Co between gases by 0.45 eV on average, or 18% (HSE06 by 0.30 eV). The scale of Mo and Co is set in a metallic crystal, and carries over to other materials less well. On such scales r²SCAN's binding energies of gases were off from measurements by -0.1 to +0.1 eV for Sn, -1.2 to -0.3 eV for Ti, -1.1 to -0.3 eV for Cr, +0.3 to +0.4 eV for Fe and +0.2 to +0.9 eV for Co (at most 0.3%), and no other element was tested. A distance between such a line and another element's has that error too, and shifts between like compounds should be surer. On the molecules by which we chose the PAW files, r²SCAN's shifts differed on average from those of all-electron PySCF, whose whole core relaxes, by 0.17 eV for Mo (3%; 4 molecules; 0.04 eV in the final-state part alone), 0.03 eV for F (3%; 8 molecules; 0.01 eV in the final-state part alone), 0.18 eV for Si (7%; 6 molecules; 0.11 eV in the final-state part alone) and 0.04 eV for Co (5%; 2 molecules; 0.17 eV in the final-state part alone). In tests on Al, Cu or Ru, a line moved by 0.02 eV on average and 0.07 at most with the holes twice as far apart, at the same coverage (6 holes, in PBEsol); by 0.01 eV on average and 0.02 at most with a finer k-mesh (6 holes, in PBEsol); by 0.04 eV on average and 0.14 at most with a cutoff of 600 eV and exact projectors (6 holes, in r²SCAN). At the top of a tall species the holes' distance moved one by 0.11 eV. No thicker slab of a metal was tested. No shift of a surface species from a free molecule was checked against measurements, and such a one also has the error of the face's vacuum level. The lines are for this coverage, and include the field of the species in the other cells. In three PBEsol tests outside metals, a quarter of the coverage moved a line by 0.14 to 0.37 eV, or 14 to 27% of the species' change to the vacuum level. A line also depends on its structure: bonds 0.02 Å shorter moved one molecule's Hf 4f by 0.22 eV.", "substrate": {"about": "Its own lines are of a hole in a supercell of 81 atoms of the bulk crystal, at the slab's calculated lattice. The scales' crystals have lattices of their own, so even a pure metal's line can differ a little from the one that sets its scale.", "binding_energy_eV": {"Co 2p3/2": {"r²SCAN": 778.54, "RPBE": 778.61, "PBEsol": 778.59}, "Si 2p3/2": {"r²SCAN": 99.39, "RPBE": 99.5, "PBEsol": 99.58}}, "clean_face's_work_function_eV": {"r²SCAN": 5.29, "RPBE": 5.06, "PBEsol": 5.2}, "work_function_with_the_species_in_r²SCAN_eV": 5.49}, "lines": [{"line": "Mo 3d5/2", "atom": "Mo1", "which_is": "Mo in F4Mo, bonded to 4 F, and to Co of the surface", "atoms_like_it_with_itself": 1, "bond_lengths_ang": {"F": [1.84, 1.84, 1.84, 2.19], "surface Co": [2.23]}, "height_over_the_clean_face's_outermost_heavy_atom_ang": 2.0, "binding_energy_eV": {"r²SCAN": 229.99, "RPBE": 229.84, "PBEsol": 229.83}, "shifts": [{"from": "free MoF6's Mo bonded to 6 F", "eV": {"r²SCAN": -8.39, "RPBE": -8.02, "PBEsol": -7.88}, "initial-state_part_in_r²SCAN_eV": -3.61, "final-state_part_in_r²SCAN_eV": -4.78}], "in_r²SCAN": {"bader_charge_without_and_with_the_hole_e": [2.06, 1.66], "species'_gain_of_bader_electrons_with_the_hole": 1.28, "correction_for_the_hole's_images_already_included_eV": -0.01}}, {"line": "F 1s", "atom": "F2", "which_is": "F, bonded to Si of the surface", "atoms_like_it_with_itself": 2, "bond_lengths_ang": {"surface Si": [1.6]}, "height_over_the_clean_face's_outermost_heavy_atom_ang": 1.5, "binding_energy_eV": {"r²SCAN": 684.68, "RPBE": 684.67, "PBEsol": 684.73}, "shifts": [{"from": "free MoF6's F bonded to Mo", "eV": {"r²SCAN": -3.17, "RPBE": -3.15, "PBEsol": -3.16}, "initial-state_part_in_r²SCAN_eV": -1.3, "final-state_part_in_r²SCAN_eV": -1.87}], "in_r²SCAN": {"bader_charge_without_and_with_the_hole_e": [-0.85, -0.08], "species'_gain_of_bader_electrons_with_the_hole": 0.34, "correction_for_the_hole's_images_already_included_eV": -0.01}}, {"line": "F 1s", "atom": "F3", "which_is": "F in F4Mo, bonded to Mo, and to Si of the surface", "atoms_like_it_with_itself": 1, "bond_lengths_ang": {"Mo": [2.19], "surface Si": [1.71]}, "height_over_the_clean_face's_outermost_heavy_atom_ang": 1.7, "binding_energy_eV": {"r²SCAN": 685.59, "RPBE": 685.51, "PBEsol": 685.63}, "shifts": [{"from": "free MoF6's F bonded to Mo", "eV": {"r²SCAN": -2.26, "RPBE": -2.32, "PBEsol": -2.27}, "initial-state_part_in_r²SCAN_eV": -0.01, "final-state_part_in_r²SCAN_eV": -2.25}], "in_r²SCAN": {"bader_charge_without_and_with_the_hole_e": [-0.83, -0.1], "species'_gain_of_bader_electrons_with_the_hole": 0.51, "correction_for_the_hole's_images_already_included_eV": -0.01}}, {"line": "F 1s", "atom": "F4", "which_is": "F in F4Mo, bonded to Mo", "atoms_like_it_with_itself": 3, "bond_lengths_ang": {"Mo": [1.84]}, "height_over_the_clean_face's_outermost_heavy_atom_ang": 2.5, "binding_energy_eV": {"r²SCAN": 684.32, "RPBE": 684.31, "PBEsol": 684.42}, "shifts": [{"from": "free MoF6's F bonded to Mo", "eV": {"r²SCAN": -3.53, "RPBE": -3.52, "PBEsol": -3.47}, "initial-state_part_in_r²SCAN_eV": -0.64, "final-state_part_in_r²SCAN_eV": -2.89}], "in_r²SCAN": {"bader_charge_without_and_with_the_hole_e": [-0.58, 0.02], "species'_gain_of_bader_electrons_with_the_hole": 0.8, "range_of_the_like_atoms'_initial-state_shifts_from_this_one_eV": [-0.15, 0.04], "correction_for_the_hole's_images_already_included_eV": -0.02}}, {"line": "Si 2p3/2", "atom": "Si5", "which_is": "surface Si bonded to 3 Co and 3 Si, and to F of the species", "atoms_like_it_with_itself": 1, "bond_lengths_ang": {"Co": [2.35, 2.41, 2.41], "Si": [2.38, 2.4, 2.41], "species F": [1.6]}, "height_over_the_clean_face's_outermost_heavy_atom_ang": 0.6, "binding_energy_eV": {"r²SCAN": 100.47, "RPBE": 100.47, "PBEsol": 100.53}, "shifts": [{"from": "the substrate's own line", "eV": {"r²SCAN": 1.09, "RPBE": 0.98, "PBEsol": 0.96}, "initial-state_part_in_r²SCAN_eV": 0.75, "final-state_part_in_r²SCAN_eV": 0.34}], "in_r²SCAN": {"bader_charge_without_and_with_the_hole_e": [1.09, 0.06], "correction_for_the_hole's_images_already_included_eV": 0.0}}, {"line": "Co 2p3/2", "atom": "Co6", "which_is": "surface Co bonded to 7 Si, and to Mo of the species", "atoms_like_it_with_itself": 1, "bond_lengths_ang": {"Si": "2.16 to 2.70", "species Mo": [2.23]}, "height_over_the_clean_face's_outermost_heavy_atom_ang": -0.2, "binding_energy_eV": {"r²SCAN": 779.11, "RPBE": 779.12, "PBEsol": 779.11}, "shifts": [{"from": "the substrate's own line", "eV": {"r²SCAN": 0.57, "RPBE": 0.51, "PBEsol": 0.52}, "initial-state_part_in_r²SCAN_eV": 0.8, "final-state_part_in_r²SCAN_eV": -0.23}], "in_r²SCAN": {"bader_charge_without_and_with_the_hole_e": [-1.06, -0.8], "correction_for_the_hole's_images_already_included_eV": 0.0}}, {"line": "Si 2p3/2", "atom": "Si7", "which_is": "surface Si bonded to 3 Co and 2 Si, and to F of the species", "atoms_like_it_with_itself": 1, "bond_lengths_ang": {"Co": [2.34, 2.37, 2.37], "Si": [2.5, 2.5], "species F": [1.6]}, "height_over_the_clean_face's_outermost_heavy_atom_ang": -0.1, "binding_energy_eV": {"r²SCAN": 100.06, "RPBE": 100.11, "PBEsol": 100.17}, "shifts": [{"from": "the substrate's own line", "eV": {"r²SCAN": 0.67, "RPBE": 0.61, "PBEsol": 0.6}, "initial-state_part_in_r²SCAN_eV": 0.46, "final-state_part_in_r²SCAN_eV": 0.21}], "in_r²SCAN": {"bader_charge_without_and_with_the_hole_e": [1.1, 0.36], "correction_for_the_hole's_images_already_included_eV": 0.0}}, {"line": "Si 2p3/2", "atom": "Si8", "which_is": "surface Si bonded to 3 Co and Si, and to F of the species", "atoms_like_it_with_itself": 1, "bond_lengths_ang": {"Co": [2.21, 2.26, 2.3], "Si": [2.6], "species F": [1.71]}, "height_over_the_clean_face's_outermost_heavy_atom_ang": 0.0, "binding_energy_eV": {"r²SCAN": 99.97, "RPBE": 100.01, "PBEsol": 100.09}, "shifts": [{"from": "the substrate's own line", "eV": {"r²SCAN": 0.58, "RPBE": 0.52, "PBEsol": 0.51}, "initial-state_part_in_r²SCAN_eV": 0.52, "final-state_part_in_r²SCAN_eV": 0.06}], "in_r²SCAN": {"bader_charge_without_and_with_the_hole_e": [1.15, 0.31], "correction_for_the_hole's_images_already_included_eV": 0.0}}], "agreement_of_the_functionals": {"shifts_whose_sign_they_agree_on": 8, "shifts_whose_sign_they_disagree_on": 0, "their_mean_span": "0.12 eV, or 5% of the shifts' mean size"}, "clean_face's_top_atoms'_binding_energies_in_r²SCAN_eV": ["Si bonded to 3 Co and 3 Si, 0.0 Å deep: 98.54", "Co bonded to 7 Si, 0.7 Å deep: 778.24", "Si bonded to 4 Co and 3 Si, 1.4 Å deep: 99.23", "Si bonded to 4 Co, 2.9 Å deep: 99.33"], "structure": {"about": "In Å, with z along the outward normal. The atoms with lines are numbered, and the rest of the species and the slab's nearest atoms follow.", "cell_ang": [[11.259, 0.0, 0.0], [-5.629, 9.75, 0.0], [0.0, 0.0, 21.0]], "atoms": ["Mo1 0.00 0.00 0.00", "F2 0.20 -4.22 -0.51", "F3 -1.77 -1.26 -0.25", "F4 0.66 -1.63 0.53", "Si5 3.92 -2.13 -1.40", "Co6 0.11 0.08 -2.22", "Si7 0.25 -4.23 -2.11", "Si8 -1.85 -1.10 -1.96", "F -1.34 1.13 0.55", "F 1.45 0.96 0.61", "F 3.91 -2.11 0.20", "Si 1.97 -1.00 -2.14", "Co -3.56 0.07 -2.73", "Co -1.75 -3.18 -2.84", "Si 0.14 2.34 -1.97", "Co 0.14 -6.47 -2.77", "Co 5.60 -3.11 -2.72", "Co 2.22 -3.09 -2.80", "Si -1.67 1.11 -3.44", "Si 3.89 -4.44 -2.06", "Co 3.90 -0.12 -2.73", "Si 5.92 -0.94 -2.06", "Si 0.17 -2.09 -3.40", "Si 2.00 1.13 -3.44", "Si 2.04 -5.35 -3.46", "Si -3.68 -2.13 -3.49", "Si -1.74 -5.38 -3.46", "Si 0.14 0.05 -4.92", "Si 1.98 -3.24 -5.05"]}, "run_times": ["the ground state of a slab in VASP, in PBEsol and then RPBE and then r²SCAN (88 atoms): 2,015 s on 16 vCPUs (Intel Xeon).", "a core hole of a slab in VASP, in PBEsol and then RPBE and then r²SCAN, 8 runs (88 atoms): 1,225 to 3,098 s each on 16 vCPUs (AMD EPYC)."]}